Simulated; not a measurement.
{"formula": "SiAs2", "space_group": "Pa-3", "property": "the band gap in the modified Becke–Johnson potential, a semilocal stand-in for a hybrid", "method": {"name": "the mBJ potential, starting from the crystal as relaxed in r²SCAN", "program": "VASP 6.6.1", "run_in": "mBJ", "in_general": "Tran and Blaha's potential (2009) is made for gaps. It is self-consistent on the ground state's structure and magnetic order, without spin–orbit coupling. In our tests against measured gaps, it erred by 0.2 eV without bias for 29 common s–p semiconductors, where r²SCAN was 0.55 too low. mBJ averaged 0.7 too low for wide-gap insulators, 0.4 for empty d shells and 1.3 for copper(I). Open d shells can be far off. VASP gives the potential and its levels, and our own scripts find the band edges.", "caveats": ["The authors of mBJ fitted its two parameters to the measured band gaps of 23 solids, and this crystal may have been among them."]}, "values": {"band_gap_in_mBJ_in_eV": 0, "excess_of_the_least_direct_gap_over_the_band_gap_in_mBJ_in_eV": null}, "structure": {"cell": {"a": 6.055}, "sites": [["Si", "4a", 0, 0, 0], ["As", "8c", 0.3853, 0.3853, 0.3853]], "relaxed_in": "r²SCAN", "starting_structure": "a calculated one from the Materials Project"}, "notes_on_the_results": {"notes": ["Band gap in mBJ, by VASP, on the structure that r²SCAN gave: none, as the valence and conduction bands overlap, by at least 0.52 eV. The valence bands' top is at X, and the conduction bands' bottom at R.", "The potential's strength c, which follows from the cell's mean of |∇ρ|/ρ, is 1.16. Becke and Johnson's own potential has c = 1.", "Band gap in r²SCAN itself, by our DFT code in the ground state: none, so it is a metal."]}, "run_times": {"this_calculation": ["VASP, mBJ ground state and band-edge search (12 atoms, 5×5×5 k-mesh): 1.8 min on 16 vCPUs (AMD EPYC)."]}}